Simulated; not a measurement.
{"formula": "Ta2Rh3Pt3", "space_group": "Pmmm", "property": "electric field gradients and quadrupole couplings", "method": {"name": "r²SCAN", "program": "dft", "known_error": "These runs use's own PAW data, which differ from the ground state's."}, "notes": ["The gradients are for atoms at rest. Vzz is the tensor's principal value of largest size. A coupling is the size of eQVzz/h, for the isotope's tabulated quadrupole moment Q (Stone, IAEA, INDC(NDS)-0833, 2021). A site's number counts its element's sites in the structure's order.", "Spin–orbit coupling is left out, which can move the gradients at and beside Ta and Pt. In our tests it moved some heavy elements' by next to nothing, and Bi's in Bi₂Se₃ by over half."], "caution": "Some of these results are doubtful; see the notes after them.", "values": {"sites": {"Ta": {"Vzz_1e21_V_per_m2": 0.51, "asymmetry": 0.5, "isotope": "181Ta", "quadrupole_coupling_size_MHz": 39.2, "highest_NQR_line_MHz": 8.2}, "Rh1": {"Vzz_1e21_V_per_m2": -3.61, "asymmetry": 0.14}, "Rh2": {"Vzz_1e21_V_per_m2": -3.53, "asymmetry": 0.21}, "Rh3": {"Vzz_1e21_V_per_m2": -3.54, "asymmetry": 0.31}, "Pt1": {"Vzz_1e21_V_per_m2": -6.43, "asymmetry": 0.62, "Vzz_axis": "along a"}, "Pt2": {"Vzz_1e21_V_per_m2": -5.88, "asymmetry": 0.39, "Vzz_axis": "along c"}}}, "structure": {"cell": {"a": 3.915, "b": 3.961, "c": 7.727}, "sites": [["Ta", "2q", 0, 0, 0.2442], ["Rh", "1b", 0.5, 0, 0], ["Rh", "1d", 0.5, 0, 0.5], ["Rh", "1e", 0, 0.5, 0], ["Pt", "1g", 0, 0.5, 0.5], ["Pt", "2t", 0.5, 0.5, 0.2482]], "relaxed_in": "r²SCAN", "starting_structure": "a calculated one from the Alexandria database"}, "ground_state": {"method": "r²SCAN", "program": "dft", "energy_above_hull_meV_per_atom": 5, "magnetic_order": "none"}, "notes_on_the_results": {"notes": ["By Löwdin's projections in the DFT code, Pt1's d orbitals hold 8.89 electrons, and dxy + dx²−y² − (dxz + dyz)/2 − dz² is −0.03, with z along the axis of Vzz; Pt2's d orbitals hold 8.88 electrons, and dxy + dx²−y² − (dxz + dyz)/2 − dz² is −0.04, with z along the axis of Vzz. These counts move charge from anions to cations, so they compare only between sites with like neighbours, and to about 0.03 electron. A positive imbalance makes Vzz more positive, but uneven p orbitals, which aren't counted, often outweigh it.", "The gradient at Pt1 and Pt2 is what is left of large parts that cancel.", "At Ta, Rh1, Rh2 and Rh3, a coarser mesh of k-points may change the gradient by up to a quarter, or by 0.04 × 10²¹ V/m² where it is small.", "We haven't compared a gradient at Pt1 and Pt2 with measurement, so the known error doesn't cover it."]}, "run_times": {"this_property": ["r²SCAN single point with electric field gradients (8 atoms, 3,328 k-points): 2.3 min on 4 vCPUs (Intel Xeon).", "r²SCAN single point with electric field gradients on a coarser k-mesh as a check (8 atoms, 1,568 k-points): 2.2 min on 4 vCPUs (Intel Xeon).", "r²SCAN single point (8 atoms, 800 k-points): 47 s on 4 vCPUs (AMD EPYC).", "Together these used 21 vCPU-minutes."]}}